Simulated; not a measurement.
{"material": "amorphous SiO₂/largely crystalline HfO₂ with an oxide layer of Y", "family": "dipole layers between amorphous silica and largely crystalline hafnia", "design": {"dopant": "Y", "codopant": null, "share": 50}, "added_cations_1e14_per_cm2": {"Y": 7.26}, "method": "Learned potentials made this structure. NEP89 quenched the two films, and PET-MAD relaxed them, and then, with every mass set to 25 u, melted the middle of the stack at 5000 K, held it at 3200 K for 4.5 ps, cooled it to 1400 K in 9 ps and then to 100 K, and relaxed it. r²SCAN at 500 eV (PAW, Γ point, dipole correction) then relaxed it for up to 12 steps, towards 0.12 eV/Å. Atoms tagged 0 stayed where the potentials put them, and those tagged 2 moved as one body. The undoped stacks' and crystalline oxides' values were calculated beforehand in the DFT code, with the same PAW files. A threshold shift is the vacuum step of a blank, which is the same stack with a layer of HfO₂, less this stack's.", "check_against_measurements": "This method missed its check: for six elements, differences between mean shifts were 0.32 V off, where 0.25 was allowed and predicting no change gives 0.44. That supports a large change's direction, and not its size. The other quantities are unchecked. Measured with Y alone, in other stacks: −0.14 V for 0.1 nm of its oxide, and −0.22 V for 0.7 nm (Zheng et al., IEEE Transactions on Electron Devices, 2022).", "limits": "There is no silicon channel, gate metal or fixed charge, and the layer was put at the interface by hand. The potentials have no explicit long-range electrostatics. PET-MAD's energies favour large dipoles more than r²SCAN's do, so it probably exaggerates differences between layers. The slab's free faces can set its gap. The melt's height is fixed by an assumed volume for each oxide, which the added thickness mostly repeats.", "note": "This is one small glass. Its step scatters from glass to glass by 0.6 to 1.2 V, depending on the layer, so only the mean of many is a prediction. A state's shares are as the DFT code divides it among the atoms, and another division would give other shares.", "zero_of_the_shifts": "The blank only adds HfO₂ to HfO₂, which should shift nothing, yet its vacuum step lies 0.26 ± 0.05 V from that of the stack with no layer, for an unknown cause. So the zero of these shifts is unsure by about that much, and those from the blank were mostly more negative than the measured ones.", "threshold_shift_of_all_cells_V": {"mean": -0.468, "standard_error": 0.07, "cells": 128, "mean_from_the_stack_with_no_layer": -0.203}, "r2SCAN": {"vacuum_step_hafnia_less_silica_eV": -1.22, "slab_gap_eV": 4.099, "highest_filled_state_shares": {"O": 0.96, "Si": 0.0, "Hf": 0.03, "Y": 0.01}, "lowest_empty_state_shares": {"O": 0.43, "Si": 0.0, "Hf": 0.57, "Y": 0.0}, "threshold_shift_V": 0.486, "largest_force_left_eV_per_angstrom": 0.082, "dopants": {"Y": {"effective_coordination_number": 5.49, "oxygen_bond_angstrom": 2.294, "share_of_its_oxygens_on_Si": 0.4, "share_of_its_oxygens_on_Hf": 0.6}}, "Si_O_Si_bridges": 43, "oxygens_on_one_Si": 11, "O_O_bonds": 0}, "structure_from_the_learned_potentials": {"cell_angstrom": [10.5, 10.5, 29.0], "elements": "O O Si O O O O O O O Si O O O Si Si O O Si Si O O Si Si O O Si O Si Si O Si Si Si Si Si O Si Si O Si O Si O O O O O Si O O O O O O Si O O O O O O O Si O O Si O O O O O O Hf Hf Hf O O O Hf O O O O O Hf O O O Hf Hf Hf O O O Hf O O O O O Hf O O O O O O O Hf O O O O Hf O Hf O O Hf Hf O O O Hf O O O O O Hf O Hf Hf Hf Hf O Hf O O O Hf O Hf O Y O Y Y O O Y Y O O O O O O Y Y Y O O", "tags": "10100010110100101111011010000011100011111111101011110000100000100001011122112221211122111112122221211212212122121111121221112222222111121112222111111111111111111111", "positions_angstrom": [[8.542, 8.714, 9.985], [10.096, 2.97, 6.007], [1.171, 10.12, 11.159], [10.276, 7.886, 8.13], [8.275, 9.634, 7.487], [0.673, 5.413, 7.249], [8.285, 4.552, 10.448], [6.567, 9.819, 5.342], [1.019, 6.252, 9.721], [0.452, 3.676, 14.264], [7.968, 6.648, 6.356], [6.948, 4.362, 13.112], [10.433, 0.871, 7.552], [6.603, 4.826, 8.348], [4.749, 2.332, 10.122], [10.237, 1.318, 5.997], [9.406, 3.724, 16.395], [6.851, 2.464, 15.129], [7.104, 1.314, 11.27], [1.642, 5.583, 11.063], [8.426, 7.992, 5.5], [2.275, 4.12, 10.924], [6.234, 3.075, 13.777], [3.906, 7.888, 7.906], [2.979, 6.526, 11.415], [9.047, 0.356, 5.373], [1.273, 0.52, 8.383], [5.052, 3.951, 6.527], [8.095, 9.594, 5.874], [8.754, 8.41, 8.439], [5.597, 3.713, 10.529], [3.542, 8.089, 11.08], [1.775, 2.481, 10.686], [2.573, 0.771, 5.843], [4.541, 2.48, 6.978], [5.128, 10.182, 6.007], [2.4, 9.135, 11.549], [0.151, 2.864, 15.705], [8.768, 9.188, 11.506], [3.451, 2.086, 10.988], [6.684, 4.838, 9.996], [4.765, 8.123, 12.122], [0.608, 5.289, 14.005], [0.117, 3.127, 10.772], [0.548, 5.635, 12.332], [2.347, 10.496, 7.278], [5.826, 1.108, 10.304], [4.578, 6.407, 7.757], [9.272, 3.28, 9.967], [10.35, 1.266, 15.727], [6.404, 6.077, 10.993], [8.276, 2.025, 10.39], [7.896, 7.128, 7.925], [5.435, 1.147, 6.689], [3.135, 2.264, 6.181], [9.962, 4.317, 6.97], [7.662, 10.365, 11.811], [4.354, 2.448, 8.584], [2.32, 7.533, 7.668], [6.473, 6.124, 5.999], [8.878, 5.3, 6.246], [1.109, 0.936, 5.162], [3.967, 8.29, 9.508], [0.96, 6.769, 8.143], [9.624, 3.639, 8.416], [4.681, 8.892, 6.893], [5.628, 5.337, 7.15], [1.698, 1.91, 9.116], [3.78, 10.468, 5.083], [10.296, 9.537, 11.809], [4.254, 8.068, 15.614], [1.007, 9.938, 9.541], [5.832, 5.693, 21.906], [7.087, 2.191, 23.487], [7.123, 5.684, 19.915], [5.272, 2.178, 19.569], [8.555, 5.695, 22.093], [5.833, 2.192, 21.905], [5.795, 0.442, 23.862], [6.593, 9.383, 19.849], [5.793, 7.448, 23.862], [3.55, 0.956, 16.017], [7.159, 5.056, 16.43], [7.172, 3.474, 19.313], [0.54, 3.944, 23.854], [9.671, 7.444, 22.38], [4.304, 7.503, 20.309], [10.08, 7.442, 20.24], [4.535, 3.987, 20.27], [4.626, 9.844, 16.429], [7.311, 3.112, 16.918], [7.089, 9.19, 23.487], [8.736, 5.685, 18.664], [3.307, 2.194, 22.102], [5.835, 9.189, 21.904], [9.669, 3.944, 22.379], [0.541, 0.443, 23.855], [1.925, 4.538, 19.609], [8.557, 9.193, 22.094], [8.293, 9.38, 18.747], [0.066, 9.482, 17.486], [4.419, 7.446, 22.392], [5.706, 6.006, 18.633], [8.236, 7.442, 23.91], [2.981, 3.944, 23.914], [3.628, 5.469, 17.257], [5.793, 3.946, 23.862], [5.378, 9.148, 18.223], [8.234, 3.944, 23.906], [1.832, 9.192, 23.487], [9.849, 3.88, 20.274], [0.539, 7.444, 23.855], [0.253, 2.006, 18.704], [7.242, 7.547, 20.346], [0.212, 5.728, 19.427], [6.48, 1.905, 12.648], [8.732, 2.093, 19.535], [0.583, 5.688, 21.898], [3.142, 2.035, 18.877], [1.833, 5.691, 23.486], [7.088, 5.694, 23.487], [0.396, 6.106, 17.404], [9.581, 0.454, 20.377], [4.518, 0.2, 20.236], [9.67, 0.444, 22.381], [3.305, 9.196, 22.102], [2.98, 0.444, 23.917], [3.305, 5.695, 22.1], [0.58, 2.192, 21.9], [8.236, 0.442, 23.909], [4.421, 0.444, 22.393], [1.638, 10.198, 19.61], [3.285, 9.103, 19.452], [1.589, 2.599, 19.946], [10.277, 9.3, 19.479], [4.421, 3.946, 22.39], [2.198, 7.165, 19.014], [9.062, 5.893, 16.568], [6.305, 6.764, 14.033], [0.582, 9.189, 21.9], [8.553, 2.193, 22.093], [1.834, 2.193, 23.486], [2.979, 7.444, 23.915], [3.72, 5.718, 19.299], [8.254, 8.091, 12.564], [5.997, 6.874, 16.495], [6.448, 9.806, 15.474], [4.993, 5.674, 12.705], [6.309, 8.819, 13.487], [8.097, 7.632, 16.413], [1.316, 1.141, 11.613], [1.536, 0.711, 17.273], [3.719, 3.171, 16.225], [9.643, 5.913, 14.475], [2.886, 9.284, 17.475], [5.434, 2.566, 17.57], [1.599, 2.972, 16.469], [6.952, 0.929, 19.878], [4.726, 3.664, 14.111], [8.307, 5.896, 12.615], [8.569, 9.955, 16.691], [2.284, 7.093, 16.631], [8.281, 1.52, 17.655], [1.848, 5.996, 14.713]]}, "structure_after_r2SCAN": {"cell_angstrom": [10.5, 10.5, 29.0], "elements": "O O Si O O O O O O O Si O O O Si Si O O Si Si O O Si Si O O Si O Si Si O Si Si Si Si Si O Si Si O Si O Si O O O O O Si O O O O O O Si O O O O O O O Si O O Si O O O O O O Hf Hf Hf O O O Hf O O O O O Hf O O O Hf Hf Hf O O O Hf O O O O O Hf O O O O O O O Hf O O O O Hf O Hf O O Hf Hf O O O Hf O O O O O Hf O Hf Hf Hf Hf O Hf O O O Hf O Hf O Y O Y Y O O Y Y O O O O O O Y Y Y O O", "tags": "10100010110100101111011010000011100011111111101011110000100000100001011122112221211122111112122221211212212122121111121221112222222111121112222111111111111111111111", "positions_angstrom": [[8.602, 8.729, 9.977], [10.096, 2.97, 6.007], [1.239, 10.118, 11.15], [10.276, 7.886, 8.13], [8.275, 9.634, 7.487], [0.673, 5.413, 7.249], [8.355, 4.563, 10.406], [6.567, 9.819, 5.342], [1.064, 6.265, 9.678], [0.818, 3.787, 13.991], [7.968, 6.648, 6.356], [7.165, 4.332, 12.858], [10.433, 0.871, 7.552], [6.603, 4.826, 8.348], [4.809, 2.332, 10.103], [10.237, 1.318, 5.997], [9.865, 3.824, 16.154], [7.294, 2.532, 14.844], [7.164, 1.292, 11.168], [1.806, 5.576, 10.919], [8.426, 7.992, 5.5], [2.383, 4.102, 10.748], [6.475, 3.092, 13.592], [3.906, 7.888, 7.906], [3.152, 6.495, 11.238], [9.047, 0.356, 5.373], [1.273, 0.52, 8.383], [5.052, 3.951, 6.527], [8.095, 9.594, 5.874], [8.754, 8.41, 8.439], [5.649, 3.72, 10.519], [3.621, 8.098, 11.028], [1.853, 2.47, 10.652], [2.573, 0.771, 5.843], [4.541, 2.48, 6.978], [5.128, 10.182, 6.007], [2.438, 9.088, 11.529], [0.572, 2.96, 15.412], [8.851, 9.211, 11.484], [3.527, 2.06, 10.991], [6.752, 4.834, 9.974], [4.85, 8.125, 12.047], [0.939, 5.403, 13.785], [0.193, 3.136, 10.77], [0.748, 5.705, 12.161], [2.347, 10.496, 7.278], [5.903, 1.109, 10.181], [4.578, 6.407, 7.757], [9.34, 3.286, 9.969], [10.78, 1.359, 15.378], [6.474, 6.118, 10.895], [8.357, 2.015, 10.344], [7.896, 7.128, 7.925], [5.435, 1.147, 6.689], [3.135, 2.264, 6.181], [9.962, 4.317, 6.97], [7.725, 10.366, 11.747], [4.354, 2.448, 8.584], [2.32, 7.533, 7.668], [6.473, 6.124, 5.999], [8.878, 5.3, 6.246], [1.109, 0.936, 5.162], [4.011, 8.368, 9.468], [0.96, 6.769, 8.143], [9.624, 3.639, 8.416], [4.681, 8.892, 6.893], [5.628, 5.337, 7.15], [1.734, 1.901, 9.094], [3.78, 10.468, 5.083], [10.362, 9.58, 11.828], [4.88, 8.403, 15.133], [1.027, 9.936, 9.54], [6.408, 5.809, 21.486], [7.662, 2.307, 23.068], [7.625, 5.776, 19.582], [5.817, 2.28, 19.211], [9.131, 5.811, 21.673], [6.408, 2.308, 21.485], [6.37, 0.558, 23.442], [7.177, 9.478, 19.434], [6.369, 7.564, 23.442], [4.027, 1.108, 15.684], [7.611, 5.146, 16.126], [7.724, 3.57, 18.93], [1.116, 4.06, 23.434], [10.247, 7.56, 21.96], [4.839, 7.619, 19.906], [10.629, 7.573, 19.839], [5.08, 4.114, 19.862], [5.211, 10.093, 16.129], [7.819, 3.202, 16.589], [7.665, 9.306, 23.068], [9.259, 5.777, 18.381], [3.883, 2.31, 21.682], [6.411, 9.305, 21.484], [10.245, 4.06, 21.96], [1.116, 0.559, 23.435], [2.471, 4.671, 19.144], [9.132, 9.309, 21.674], [8.854, 9.498, 18.325], [0.624, 9.491, 17.021], [4.995, 7.562, 21.972], [6.211, 6.071, 18.302], [8.812, 7.558, 23.49], [3.557, 4.06, 23.494], [4.15, 5.745, 16.854], [6.369, 4.062, 23.443], [5.902, 9.232, 17.875], [8.81, 4.06, 23.486], [2.408, 9.308, 23.067], [10.47, 3.955, 19.859], [1.115, 7.559, 23.435], [0.777, 2.066, 18.292], [7.799, 7.647, 19.949], [0.746, 5.847, 19.048], [6.49, 1.882, 12.511], [9.278, 2.169, 19.135], [1.159, 5.804, 21.478], [3.646, 2.218, 18.436], [2.409, 5.807, 23.066], [7.664, 5.81, 23.067], [0.865, 6.263, 17.043], [10.142, 0.541, 19.964], [5.032, 0.342, 19.82], [10.246, 0.56, 21.962], [3.88, 9.312, 21.682], [3.556, 0.56, 23.497], [3.881, 5.811, 21.68], [1.155, 2.308, 21.48], [8.812, 0.558, 23.489], [4.997, 0.56, 21.973], [2.166, 10.315, 19.155], [3.822, 9.228, 19.062], [2.08, 2.733, 19.517], [10.814, 9.393, 19.025], [4.997, 4.062, 21.97], [2.706, 7.318, 18.638], [9.454, 6.048, 16.318], [6.546, 6.691, 13.845], [1.158, 9.305, 21.48], [9.129, 2.309, 21.673], [2.41, 2.309, 23.066], [3.555, 7.56, 23.495], [4.232, 5.865, 18.923], [8.37, 8.097, 12.52], [6.351, 6.908, 16.201], [6.988, 10.078, 15.168], [5.128, 5.668, 12.573], [6.4, 8.821, 13.398], [8.452, 7.736, 16.11], [1.4, 1.138, 11.597], [2.041, 0.781, 16.849], [4.136, 3.281, 16.079], [9.994, 6.023, 14.289], [3.45, 9.387, 17.081], [5.963, 2.582, 17.235], [2.025, 3.065, 16.148], [7.504, 1.02, 19.508], [5.013, 3.722, 14.008], [8.463, 5.933, 12.566], [9.086, 10.108, 16.231], [2.665, 7.304, 16.29], [8.785, 1.585, 17.285], [2.231, 6.129, 14.391]]}, "run_times": ["melt and quench of 2 cells with the learned potential PET-MAD, 64 runs (164 atoms): 2,638 to 8,267 s each on 4 vCPUs (AMD EPYC, Intel Xeon).", "r²SCAN relaxation, 128 runs (164 atoms): 107 to 719 s each on 16 vCPUs (AMD EPYC, Intel Xeon).", "HSE06 single point, 4 runs (164 atoms): 399 to 619 s each on 16 vCPUs (AMD EPYC, Intel Xeon)."]}